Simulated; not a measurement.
{"formula": "LiMo2O3(PO4)2", "space_group": "P2_1/m", "property": "orbital make-up of the electronic states", "method": {"name": "r²SCAN+U (U = 2.7 eV on Mo), with Löwdin's projections of the states", "program": "our DFT code", "known_error": "In our tests on eleven compounds of Cr to Ni, VASP's U, which acts on other orbitals than our DFT code's, gave the d states 1 to 9 points more of the valence edge, in one made the lowest empty state another band's, and moved the d states' centre up by up to 0.4 eV and the anion's p down by up to 0.6 in the five where those were compared, while another choice of orbitals often changes a share by 10 to 60% of itself."}, "notes": ["Our DFT code projects the states on free atoms' orbitals, made orthogonal by Löwdin's method, and our own script averages over energy, so counts and shares are approximate.", "A shell's centre is the mean energy of the middle 80% of its filled states, over all its element's atoms, and its marks are the means around their 10% and 90% points. Its count includes its share of the bonds, so a formally empty shell has one too.", "What a shell has below the lowest energy that is counted, as in the 2s bands of N, O and F, is left out, so its count can be short.", "Energies are from the valence-band top, and states are counted down to −12 eV. A shell may have gaps between its marks, so its centre is a mean and needn't be a level. Weight in a distant band can pull a mark far out, and the centre too.", "The U lowers the filled states of the shell that it acts on and raises the empty ones, so these figures depend on its size.", "The shares of the highest filled and the lowest empty state are means over any states that are degenerate with them. Those within 0.3 eV can differ, since a flatter band nearby can outweigh that state.", "The rest of the states lies in shells that aren't named, such as most elements' outer s, or in no orbital, as between the atoms. Most metals' empty p shells aren't projected on, so their neighbours' counts and shares take in part of that weight.", "The remaining notes are on the crystal's structure and ground state.", "The gap in r²SCAN+U may be too narrow, but a U on Mo or W can also open a gap in a crystal that is really a metal.", "r²SCAN+U can choose the wrong magnetic order, or give one to a crystal that really has none.", "A U can give moments to a compound with one d electron that really has none, as it does the metal SrVO₃, and VO₂, whose ions really pair."], "caution": "The crystal's structure or ground state is in some doubt; see the notes after the results.", "structure": {"cell": {"a": 7.777, "b": 12.71, "c": 8.53, "beta": 107.33}, "sites": [["Li", "2a", 0, 0, 0], ["Li", "2e", 0.3424, 0.25, 0.5368], ["Mo", "2e", 0.1837, 0.25, 0.1533], ["Mo", "2e", 0.7608, 0.25, 0.8107], ["Mo", "4f", 0.2283, 0.5019, 0.6545], ["P", "2e", 0.1776, 0.25, 0.7552], ["P", "2e", 0.6381, 0.25, 0.4014], ["P", "4f", 0.3147, 0.0087, 0.2644], ["O", "2c", 0, 0, 0.5], ["O", "2e", 0.1468, 0.25, 0.3398], ["O", "2e", 0.2597, 0.25, 0.9398], ["O", "2e", 0.4572, 0.25, 0.2682], ["O", "2e", 0.5942, 0.25, 0.8954], ["O", "2e", 0.5982, 0.25, 0.5697], ["O", "2e", 0.9582, 0.25, 0.0233], ["O", "2e", 0.9742, 0.25, 0.7069], ["O", "4f", 0.1624, 0.5152, 0.8243], ["O", "4f", 0.2059, 0.5906, 0.1918], ["O", "4f", 0.2058, 0.0949, 0.1433], ["O", "4f", 0.2478, 0.1562, 0.6744], ["O", "4f", 0.2507, 0.6532, 0.6097], ["O", "4f", 0.3159, 0.0334, 0.4371], ["O", "4f", 0.4965, 0.5026, 0.7562]], "relaxed_in": "r²SCAN+U (U = 2.7 eV on Mo)", "starting_structure": "a calculated one from the Materials Project"}, "values": {"filled_shells": {"Mo 4d": {"electrons_per_atom": 3.4, "centre_eV": -5.09, "lower_mark_eV": -7.8, "upper_mark_eV": -1.8}, "P 3p": {"electrons_per_atom": 1.0, "centre_eV": -6.23, "lower_mark_eV": -7.6, "upper_mark_eV": -3.2}, "O 2p": {"electrons_per_atom": 4.9, "centre_eV": -3.93, "lower_mark_eV": -7.4, "upper_mark_eV": -1.7}}, "shares_within_0.3_eV_of_the_valence_band_top_percent": {"Mo 4d": 56, "O 2p": 39, "P 3p": 1, "the rest": 3}, "shares_within_0.3_eV_of_the_conduction_band_bottom_percent": {"Mo 4d": 52, "O 2p": 41, "P 3p": 2, "the rest": 5}, "shares_of_the_highest_filled_state_percent": {"Mo 4d": 56, "O 2p": 40, "P 3p": 1, "the rest": 3}, "shares_of_the_lowest_empty_state_percent": {"Mo 4d": 53, "O 2p": 40, "P 3p": 2, "the rest": 5}, "other_spins_edge_below_the_valence_band_top_eV": 0.01, "other_spins_edge_above_the_conduction_band_bottom_eV": 0.01, "top_and_bottom_have_opposite_spins": true}, "ground_state": {"method": "r²SCAN+U", "program": "our DFT code", "energy_above_hull_meV_per_atom": 3, "magnetic_order": "ferrimagnetic", "kind_of_order_is_decided_in_this_method": false}, "notes_on_the_results": {"notes": ["The remaining notes are on the crystal's structure and ground state.", "The magnetic order is undecided, since the lowest states are too close to rank with confidence.", "The gap depends on the order: in r²SCAN+U and on the same k-points, another state, with opposed spins and no net moment, has a gap that is 0.17 eV narrower.", "The electrons with a U may settle in several states, and this is the lowest that a search found in this cell."]}, "run_times": {"this_property": ["Our DFT code, r²SCAN+U single point with density of states (64 atoms, 36 k-points, 280-point k-mesh for the density of states, spin-polarised): 14 min on 16 vCPUs (AMD EPYC)."]}}